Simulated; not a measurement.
{"formula": "Sc2AuGa2", "space_group": "P4/mbm", "property": "surface energy and work function", "of": {"face": "(1 0 0)", "termination": "Sc, with Ga at 0.24 Å beneath it as cut"}, "method": {"name": "r²SCAN on a slab", "program": "dft", "known_error": "In our r²SCAN tests, work functions were 0.2 eV too low on average and up to 0.7 (37 faces of 16 crystals), and five elements' mean surface energies within 21% of measurement; compounds' are untested."}, "notes": ["The surface stress is rough: in our test on one face of a metal, it went from 0.8 to 1.9 N/m with the mesh and the thickness.", "The cut breaks 14.4 Sc–Au (3.24 Å), 14.4 Sc–Ga (2.80 Å), 14.4 Sc–Sc (3.50 Å) and 7.2 Au–Ga (2.60 Å) bonds per nm², for the two new faces together.", "The slab is bare and stoichiometric. A learned potential (PET-OMat) chose its cut and starting positions, from which r²SCAN relaxed it. A reconstruction may have been missed, and no other thickness was tried.", "The values leave out spin–orbit coupling."], "values": {"surface_energy_J_per_m2": 1.56, "work_function_eV": 3.71, "tensile_surface_stress_averaged_over_directions_N_per_m": 3.8, "outer_atoms_move_out_from_slab_middle_A": {"Sc": -0.14}}, "structure": {"cell": {"a": 6.65, "c": 4.182}, "sites": [["Sc", "4g", 0.169, 0.669, 0], ["Au", "2b", 0, 0, 0.5], ["Ga", "4h", 0.3672, 0.8672, 0.5]], "relaxed_in": "r²SCAN", "starting_structure": "a calculated one from the Open Quantum Materials Database", "slab": {"atoms": 20, "thickness_A": 13.3, "surface_cell": {"a": 4.18, "b": 6.65, "gamma": 90.0}}}, "ground_state": {"method": "r²SCAN", "program": "dft", "energy_above_hull_meV_per_atom": 2, "magnetic_order": "none"}, "notes_on_the_results": {"notes": ["Another cut of this face gives 1.6 J/m²."]}, "run_times": {"this_property": ["The learned potential PET-OMat, first guess at the structure, which DFT may not use (10 atoms): 8 s on 4 vCPUs (AMD EPYC).", "The learned potential PET-OMat, screening and relaxations of candidate slabs, 3 runs (at most 112 atoms): from 41 s (1 face) to 4.2 min (12 faces) on 16 vCPUs (AMD EPYC), summing to 6.3 min.", "r²SCAN relaxation in a fixed cell, 6 runs (cell with vacuum): from 49 s (40 atoms, 27 k-points, 5 steps) to 4.4 min (60 atoms, 25 k-points, 7 steps) on 16 vCPUs (Intel Xeon), summing to 13 min.", "r²SCAN single point, 12 runs: from 27 s (10 atoms, 1,170 k-points) to 4.8 min (60 atoms, 49 k-points, cell with vacuum) on 16 vCPUs (Intel Xeon), summing to 16 min.", "Together these used 9.3 vCPU-hours.", "These runs were for 6 cuts of its faces together."]}}